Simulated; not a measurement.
{"formula": "Sb3AsS6", "space_group": "Pmc2_1", "property": "electronic permittivity and Born charges", "method": {"name": "HSE06 perturbation theory, with the ions held, on the structure from r²SCAN+rVV10", "program": "dft", "known_error": "In our tests of HSE06 on 19 crystals without moments, the electronic permittivity was typically 2% from the measured one, and at worst 35% too low."}, "notes": ["Those differ slightly, which adds to the error of any difference between the runs, and can by itself fail a check.", "The structure's stability wasn't tested in HSE06.", "The values leave out spin–orbit coupling.", "The remaining notes are on the crystal's structure and ground state.", "Without spin–orbit coupling, a narrow gap in r²SCAN+rVV10 of a compound of Sb, Te, Hg or Tl can be too wide as well as too narrow."], "caution": "Some of these results are doubtful; see the notes after them.", "structure": {"cell": {"a": 3.766, "b": 11.061, "c": 11.528}, "sites": [["Sb", "2a", 0, 0.0827, 0], ["Sb", "2a", 0, 0.2861, 0.3198], ["Sb", "2b", 0.5, 0.2232, 0.6129], ["As", "2b", 0.5, 0.4296, 0.9162], ["S", "2a", 0, 0.0628, 0.6706], ["S", "2a", 0, 0.3148, 0.8452], ["S", "2a", 0, 0.3834, 0.512], ["S", "2b", 0.5, 0.1324, 0.4167], ["S", "2b", 0.5, 0.1965, 0.0947], ["S", "2b", 0.5, 0.4495, 0.257]], "relaxed_in": "r²SCAN+rVV10", "starting_structure": "a calculated one from the Materials Project"}, "values": {"electronic_permittivity": null, "refractive_index": null, "principal_refractive_indices": null, "birefringence": null, "reflectance_below_the_gap": null, "electronic_polarisability_Å3_per_formula_unit": null, "electronic_permittivity_tensor": null, "born_charges_e": null}, "ground_state": {"method": "r²SCAN+rVV10", "program": "dft", "energy_above_hull_meV_per_atom": 20, "magnetic_order": "none"}, "notes_on_the_results": {"notes": ["The numbers that follow are only as calculated, and are too unsure to count as results. The response to a field didn't converge with the k-points of our usual mesh, and no finer one was run.", "Electronic permittivity ε∞, with the ions held: 12.70 along a, 10.49 along b and 6.90 along c, with a mean of 10.03. Well below the gap and above the vibrations, the mean gives a refractive index of 3.167, and the birefringence is 0.936.", "Born charges in e, as means over directions, with their range over an element's sites: Sb +4.20 to +4.59, As +3.68, S −3.13 to −2.35.", "Where the gap without exact exchange is narrow or closed, as it is here, HSE06's electronic permittivity can be far off."]}, "run_times": {"this_property": ["HSE06 single point (20 atoms, 20 k-points): 46 s on 16 vCPUs (AMD EPYC).", "HSE06 DFPT permittivity and Born charges with their ground state (20 atoms, 20 k-points): 30 min on 32 vCPUs (AMD EPYC).", "r²SCAN DFPT permittivity and Born charges with their ground state (20 atoms, 20 k-points): 2.5 min on 16 vCPUs (AMD EPYC).", "r²SCAN DFPT permittivity and Born charges with their ground state (20 atoms, 48 k-points, further k-points of its own for the field's response): 6 s on one H100 GPU.", "Together these used 17 vCPU-hours and 6 s of an H100."]}}